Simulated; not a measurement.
{"formula": "Ag5SbTe6", "space_group": "C2/m", "property": "plasma frequency and Fermi velocity", "method": {"name": "r²SCAN+rVV10", "program": "The DFT code and BoltzTraP2 26.3.1", "known_error": "In our tests on 28 metals, its plasma frequencies missed the measured ones by 13% in the median and were mostly too high, most of all in the magnets Fe and FeSn, at 1.7 and 2.6 times the measured."}, "notes": ["BoltzTraP2 interpolated the bands from 4114 irreducible k-points. The sums over the Fermi surface are at 300 K, without spin–orbit coupling. The plasma frequency is Drude's, unscreened. All electrons are taken to have one mean free path λ, which isn't calculated. Correlations that make electrons heavier are left out."], "values": {"plasma_frequency_eV": 4.11, "rms_fermi_velocity_1e5_m_per_s": 5.88, "resistivity_times_mean_free_path_1e-16_ohm_m2": 18.1, "lowest_plasma_frequency_eV": 3.89, "highest_plasma_frequency_eV": 4.36, "resistivity_times_mean_free_path_along_best_axis_1e-16_ohm_m2": 16.4, "resistivity_times_mean_free_path_along_worst_axis_1e-16_ohm_m2": 20.0}, "structure": {"cell": {"a": 7.198, "b": 12.454, "c": 7.222, "beta": 110.05}, "sites": [["Ag", "2a", 0, 0, 0], ["Ag", "4g", 0, 0.3442, 0], ["Ag", "4h", 0, 0.1706, 0.5], ["Sb", "2d", 0, 0.5, 0.5], ["Te", "4i", 0.2314, 0, 0.738], ["Te", "8j", 0.2449, 0.3297, 0.764]], "relaxed_in": "r²SCAN+rVV10", "starting_structure": "a calculated one from the Alexandria database"}, "ground_state": {"method": "r²SCAN+rVV10", "program": "dft", "energy_above_hull_meV_per_atom": 25, "magnetic_order": "none"}, "notes_on_the_results": {"notes": ["The plasma frequency is 4.36 eV at 15° from [101], 4.06 at 15° from [10−1] and 3.89 along b, with a root mean square of 4.11. On their own k-mesh, these sums have 0.47 states per eV and atom at the Fermi level.", "The resistivity times λ is 16.4 × 10⁻¹⁶ Ω m² at 14° from the normal to the bc plane, 18.2 at 14° from c and 20.0 along b, with a harmonic mean of 18.1."]}, "run_times": {"this_property": ["r²SCAN+rVV10 single point with band energies, 13 runs (12 atoms, 160 k-points): from 18 s (bands at 205 k-points) to 67 s (bands at 1,028 k-points) on 16 vCPUs (AMD EPYC), summing to 9.1 min.", "BoltzTraP2, band interpolation and Boltzmann transport, 4 runs (12 atoms, 5 bands): from 3 s (84 irreducible k-points) to 13 s (1,550 irreducible k-points) on 4 vCPUs (AMD EPYC), summing to 26 s.", "BoltzTraP2, band interpolation and Boltzmann transport (12 atoms, 5 bands, 4,114 irreducible k-points): 36 s on 32 vCPUs (AMD EPYC).", "Together these used 2.8 vCPU-hours."]}}